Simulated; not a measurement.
{"formula": "La5Pt2In", "space_group": "I4/mcm", "property": "Bader charges", "method": {"name": "r²SCAN, with Bader's analysis of the density", "program": "our DFT code", "known_error": "In our tests on over 100 crystals, our DFT code's and VASP's mean charges of an element differed by 0.01 e in the median, and by about 0.3 e at most, in perchlorates, where our DFT code's match a calculation with all the electrons."}, "notes": ["Sites are numbered by element in the order of the structure's list, and are given only where an element's atoms differ by 0.05 e or more.", "A Bader charge is not an oxidation state: in a salt it's usually smaller, and in an alloy it also counts how the atoms share the space.", "Our own script averages the atoms' charges, and gives any maximum of the density on a bond between two like atoms of a non-metal or metalloid to those atoms.", "Electrons between the atoms, as in an electride, count as an atom's unless the density has a maximum there.", "The values leave out spin–orbit coupling."], "caution": "The crystal's structure or ground state is in some doubt; see the notes after the results.", "values": {"mean_charges_e": {"La": 1.17, "Pt": -1.98, "In": -1.89}, "charges_of_unlike_sites_e": {"La1": 1.24, "La2": 1.16}, "mean_basin_volumes_Å3": {"La": 26.7, "Pt": 32.2, "In": 42.9}}, "structure": {"cell": {"a": 8.24, "c": 14.175}, "sites": [["La", "4c", 0, 0, 0], ["La", "16l", 0.1594, 0.6594, 0.1366], ["Pt", "8h", 0.3632, 0.8632, 0], ["In", "4a", 0, 0, 0.25]], "relaxed_in": "r²SCAN", "starting_structure": "a calculated one from the Alexandria database"}, "ground_state": {"method": "r²SCAN", "program": "our DFT code", "energy_above_hull_meV_per_atom": 13, "magnetic_order": "ferromagnetic", "kind_of_order_is_decided_in_this_method": false}, "notes_on_the_results": {"notes": ["The remaining notes are on the crystal's structure and ground state.", "The magnetic order is undecided, since the lowest states are too close to rank with confidence. DFT often gives a metal weak moments that the real one lacks, so this one's may not be real."]}, "run_times": {"this_property": ["Our DFT code, r²SCAN single point with Bader charges, 2 runs (16 atoms, 200 k-points, spin-polarised): 77 to 79 s each on 16 vCPUs (AMD EPYC)."]}}